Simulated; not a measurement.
{"formula": "Na2VBr4", "space_group": "Cmmm", "property": "orbital make-up of the electronic states", "method": {"name": "r²SCAN+U+rVV10 (U = 1 eV on V), with Löwdin's projections of the states", "program": "our DFT code", "known_error": "In our tests on eleven compounds of Cr to Ni, VASP's U, which acts on other orbitals than our DFT code's, gave the d states 1 to 9 points more of the valence edge, in one made the lowest empty state another band's, and moved the d states' centre up by up to 0.4 eV and the anion's p down by up to 0.6 in the five where those were compared, while another choice of orbitals often changes a share by 10 to 60% of itself."}, "notes": ["Our DFT code projects the states on free atoms' orbitals, made orthogonal by Löwdin's method, and our own script averages over energy, so counts and shares are approximate.", "A shell's centre is the mean energy of the middle 80% of its filled states, over all its element's atoms, and its marks are the means around their 10% and 90% points. Its count includes its share of the bonds, so a formally empty shell has one too.", "Energies are from the valence-band top, and states are counted down to −17 eV. A shell may have gaps between its marks, so its centre is a mean and needn't be a level. Weight in a distant band can pull a mark far out, and the centre too.", "The U lowers the filled states of the shell that it acts on and raises the empty ones, so these figures depend on its size.", "The shares of the highest filled and the lowest empty state are means over any states that are degenerate with them. Those within 0.3 eV can differ, since a flatter band nearby can outweigh that state.", "The rest of the states lies in shells that aren't named, such as most elements' outer s, or in no orbital, as between the atoms. Most metals' empty p shells aren't projected on, so their neighbours' counts and shares take in part of that weight.", "These states are calculated without spin–orbit coupling, which would split Br 4p.", "The remaining notes are on the crystal's structure and ground state.", "In our tests on five chlorides and bromides, the gap in r²SCAN with a U was up to 1.5 eV too narrow.", "r²SCAN+U+rVV10 can choose the wrong magnetic order, or give one to a crystal that really has none."], "caution": "The crystal's structure or ground state is in some doubt; see the notes after the results.", "values": {"filled_shells": {"V 3d": {"electrons_per_atom": 3.6, "centre_eV": -0.83, "lower_mark_eV": -3.4, "upper_mark_eV": -0.2}, "Br 4p": {"electrons_per_atom": 5.6, "centre_eV": -2.92, "lower_mark_eV": -4.1, "upper_mark_eV": -2.0}}, "shares_within_0.3_eV_of_the_valence_band_top_percent": {"V 3d": 87, "Br 4p": 12, "the rest": 1}, "shares_within_0.3_eV_of_the_conduction_band_bottom_percent": {"V 3d": 80, "Br 4p": 13, "the rest": 7}, "shares_of_the_highest_filled_state_percent": {"V 3d": 83, "Br 4p": 16}, "shares_of_the_lowest_empty_state_percent": {"V 3d": 80, "Br 4p": 10, "the rest": 10}, "other_spins_edge_below_the_valence_band_top_eV": 1.7, "other_spins_edge_above_the_conduction_band_bottom_eV": 0.74, "top_and_bottom_have_opposite_spins": false}, "structure": {"cell": {"a": 8.36, "b": 11.569, "c": 3.963}, "sites": [["Na", "4e", 0.25, 0.25, 0], ["V", "2c", 0.5, 0, 0.5], ["Br", "4g", 0.2819, 0, 0], ["Br", "4j", 0, 0.2688, 0.5]], "relaxed_in": "r²SCAN+U+rVV10 (U = 1 eV on V)", "starting_structure": "a calculated one, made by putting other elements into a structure from the Materials Project or the Crystallography Open Database and relaxing it with the learned potential PET-OMat"}, "ground_state": {"method": "r²SCAN+U+rVV10", "program": "our DFT code", "energy_above_hull_meV_per_atom": 18, "magnetic_order": "ferromagnetic", "kind_of_order_is_decided_in_this_method": false}, "notes_on_the_results": {"notes": ["The remaining notes are on the crystal's structure and ground state.", "The magnetic order is undecided, since the lowest states are too close to rank with confidence.", "The gap depends on the order: in r²SCAN+U+rVV10 and on the same k-points, another state, with opposed spins and no net moment, has a gap that is 0.20 eV wider."]}, "run_times": {"this_property": ["Our DFT code, r²SCAN+U+rVV10 single point with density of states (7 atoms, 112 k-points, 896-point k-mesh for the density of states, spin-polarised): 13 s on 16 vCPUs (AMD EPYC)."]}}